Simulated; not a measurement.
{"formula": "Pr2US5", "space_group": "Pnma", "property": "effective masses", "method": {"name": "r²SCAN without spin–orbit coupling or phonons, as the bare bands' conductivity masses, averaged over each edge's carriers at 300 K", "program": "Our DFT code and BoltzTraP2 26.3.1"}, "notes": ["A carrier's mass is the harmonic mean over directions.", "The distance to the next band is the least at one k-point, among the states within 0.1 eV of the edge.", "A density-of-states mass is that of one band with both spins which would hold as many carriers.", "Real 4f levels, which are left out, can lie within the gap, and then take the place of a band edge.", "The moments are held in their order, which a real crystal may have lost at 300 K. Another order, even of nearly the same energy, can halve or double a heavy mass.", "In reality an actinide's 5f bands are much changed by spin–orbit coupling and by correlation, which are left out, so the figures for any edge that is made of them are only a rough guide.", "The remaining notes are on the crystal's structure and ground state.", "Pr is calculated as trivalent, with its 4f electrons held in the core, so their moment and levels are left out. Its PAW file is pslibrary's, regenerated with an added f projector that was set by agreement with VASP.", "A partly filled 5f shell has several states in r²SCAN, and a calculation can end in one that is up to 0.1 eV per atom above the lowest, with another gap and another ranking of the magnetic orders.", "The ground state's moments on uranium are the spins alone, without the orbital moments that spin–orbit coupling brings. The real moments on uranium, and their order, may be quite different, or they may vanish.", "r²SCAN puts the filled 5f levels of uranium too high and the empty ones too low, so the real gap may be much wider than r²SCAN's.", "The ground state's band edges weren't searched for again with spin–orbit coupling, so its gap with that may be too wide. The ground state's two gaps alone don't show whether spin–orbit coupling has inverted the bands.", "With spin–orbit coupling a gap in r²SCAN is usually too narrow, unless the bands are inverted, so it needn't be nearer the real one than the gap without.", "The ground state's values with spin–orbit coupling are our DFT code's without it, plus the changes that VASP finds in r²SCAN, since our DFT code can't add it with our PAW files that hold 4f electrons in the core.", "r²SCAN can choose the wrong magnetic order, or give one to a crystal that really has none."], "caution": "Some of these results are doubtful; see the notes after them.", "values": {"electron_mass_mₑ": 0.8, "electron_masses_by_direction_mₑ": {"along a": 0.73, "along b": 0.75, "along c": 0.97}, "electron_density_of_states_mass_mₑ": 0.47, "effective_density_of_conduction_states_at_300_K_per_cm3": 8e+18, "conduction_bottom_at": "Γ", "distance_to_the_next_conduction_band_of_its_spin_eV": 0.14, "distance_to_the_conduction_bottom_of_the_other_spin_eV": 0.31, "hole_mass_mₑ": 3.2, "hole_masses_by_direction_mₑ": {"along b": 1.3, "along c": 7.0, "along a": 25}, "hole_density_of_states_mass_mₑ": 2.5, "effective_density_of_valence_states_at_300_K_per_cm3": 9.9e+19, "valence_top_at": "Γ", "distance_to_the_next_valence_band_of_its_spin_eV": 0.0, "distance_to_the_valence_top_of_the_other_spin_eV": 1.06}, "structure": {"cell": {"a": 11.967, "b": 8.201, "c": 7.58}, "sites": [["Pr", "8d", 0.1765, 0.0003, 0.0238], ["U", "4c", 0.0099, 0.25, 0.5713], ["S", "4c", 0.0011, 0.25, 0.9543], ["S", "4c", 0.1859, 0.25, 0.3317], ["S", "4c", 0.2869, 0.25, 0.8051], ["S", "8d", 0.0944, 0.5402, 0.6615]], "relaxed_in": "r²SCAN", "starting_structure": "a calculated one from the Materials Project"}, "ground_state": {"method": "r²SCAN", "program": "our DFT code", "energy_above_hull_meV_per_atom": 0, "magnetic_order_without_4f_moments": "ferromagnetic", "kind_of_order_is_decided_in_this_method": false}, "notes_on_the_results": {"notes": ["Spin–orbit coupling, which is left out, takes much of r²SCAN's gap, so the real masses may be far from these, and even several times lighter.", "The gap of these bands, 0.27 eV, is well under HSE06's, 1.54, so their edges may be other states than the real ones, or have other shapes.", "The remaining notes are on the crystal's structure and ground state.", "The magnetic order is undecided, since the lowest states are too close to rank with confidence.", "The gap depends on the order: in r²SCAN and on the same k-points, another state, with opposed spins and no net moment, has a gap that is 0.10 eV wider."], "on_the_method": {"known_error": "We have no test on magnets or on bands as narrow as its holes', whose masses depend strongly on the functional, and whose real carriers often hop as small polarons."}}, "run_times": {"this_property": ["Our DFT code, r²SCAN single point with band energies, 5 runs (32 atoms, 72 k-points, spin-polarised): from 3.1 min (bands at 24 k-points) to 8.4 min (bands at 320 k-points) on 16 vCPUs (AMD EPYC), summing to 26 min.", "BoltzTraP2, band interpolation and Boltzmann transport (32 atoms, 15 bands, 220 irreducible k-points): 4 s on 4 vCPUs (Intel Xeon).", "Together these used 6.9 vCPU-hours."]}}